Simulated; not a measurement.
{"formula": "MnCo2", "space_group": "Fd-3m", "property": "magnetocrystalline anisotropy and orbital moments", "method": {"name": "r²SCAN with spin–orbit coupling, by second variation with a local stand-in for r²SCAN's exchange–correlation kernel in the spins' response", "program": "dft", "known_error": "We haven't tested its orbital moments against measurements."}, "notes": ["Orbital moments are means over a site's atoms, within atomic spheres, in second variation, and positive where parallel to the atom's spin.", "The finest k-mesh has 512 points, with 53 empty bands and a smearing of 0.1 eV.", "The remaining notes are on the crystal's structure and ground state.", "r²SCAN puts the magnetic metals Cr, Fe and Co too low in energy beside many of their compounds, so one that has been made can seem unstable, most of all where that element is among its competing phases.", "r²SCAN can give a metal moments that are too large, or that the real one lacks, and can choose the wrong order.", "r²SCAN's large moments on Mn made several metals' volumes over 5% too large in our tests."], "caution": "The crystal's structure or ground state is in some doubt; see the notes after the results.", "values": {"anisotropy_constant_MJ_per_m3": null, "spin_magnetisation_T": 2.37, "orbital_moments_μB": {"spins along a": {"Mn": 0.007, "Co": 0.077}}}, "structure": {"origin_choice": 2, "cell": {"a": 6.652}, "sites": [["Mn", "8a", 0.125, 0.125, 0.125], ["Co", "16d", 0.5, 0.5, 0.5]], "relaxed_in": "r²SCAN", "starting_structure": "a calculated one from the Open Quantum Materials Database"}, "ground_state": {"method": "r²SCAN", "program": "dft", "energy_above_hull_meV_per_atom": 66, "magnetic_order": "ferromagnetic"}, "notes_on_the_results": {"notes": ["Spin–orbit coupling is added to the collinear state by second variation. In r²SCAN the spin moments within atomic spheres are Mn 3.80, Co 1.99 μB.", "The crystal and its order are cubic, so to second order in the coupling no direction is favoured. The fourth-order constant that is left isn't calculated. In a metal it is usually some hundredths of a MJ/m³, but can be much more where an atom has a large orbital moment.", "The remaining notes are on the crystal's structure and ground state.", "The crystal lies 66 meV per atom above another structure of this formula, one from our own calculations in space group Cmmm."]}, "run_times": {"this_property": ["r²SCAN single point with force-theorem magnetic anisotropy (6 atoms, 8×8×8 k-mesh, spin-polarised): 35 s on 4 vCPUs (Intel Xeon)."]}}